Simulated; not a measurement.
{"formula": "Ti8Al4CO3", "space_group": "P-3m1", "property": "optical response and colour of a metal", "method": {"name": "r²SCAN", "program": "dft", "known_error": "In our tests on 21 metals, its reflectance near 633 nm missed the measured one by 4 percentage points in the median, but by 19 to 28 in copper, TiN and AuAl₂, and in an earlier test by 38 in VN."}, "notes": ["The spectrum is that of independent particles, without local fields or spin–orbit coupling. The free electrons' damping isn't calculated, but taken as 0.1 eV. The transitions between bands are smeared by 0.1 eV, and their lifetimes, which would smooth peaks and dips, are left out.", "A reflectance is a flat surface's at normal incidence, and the colour is that of its mirror reflection in daylight. They and ε are means over polarisations. The film is free-standing and has that mean ε, and the sunlight is AM1.5G. The sphere is far smaller than the wavelength, and a value for a range is a mean over photon energy.", "The lowest plasmon is taken as the first energy at which ε₁ rises through zero with an ε₂ under 2, or under 5 if that zero is sharp. The strongest peak of energy loss can lie far higher. Over 8 eV ε₁ often grazes zero, so the plasmon can be many eV wide, and another zero could have counted. Its energy hasn't been tested against measurement."], "structure": {"cell": {"a": 2.949, "c": 27.817}, "sites": [["Ti", "2d", "1/3", "2/3", 0.0424], ["Ti", "2d", "1/3", "2/3", 0.2039], ["Ti", "2d", "1/3", "2/3", 0.5464], ["Ti", "2d", "1/3", "2/3", 0.7039], ["Al", "2d", "1/3", "2/3", 0.3749], ["Al", "2d", "1/3", "2/3", 0.8747], ["C", "1a", 0, 0, 0], ["O", "1b", 0, 0, 0.5], ["O", "2c", 0, 0, 0.2499]], "relaxed_in": "r²SCAN", "starting_structure": "a calculated one, made by putting other elements into a structure from the Materials Project or the Crystallography Open Database and relaxing it with the learned potential PET-OMat"}, "values": {"unscreened_plasma_energy_of_free_electrons_eV": 2.48, "least_unscreened_plasma_energy_over_polarisations_eV": 1.21, "polarisation_of_plasmon_and_onset": "across c", "lowest_plasmon_eV": 15.92, "interband_onset_eV": null, "reflectance_percent": {"450 nm": 48, "550 nm": 53, "633 nm": 54, "650 nm": 55}, "permittivity_at_633_nm": {"ε1": 2.9, "ε2": 23}, "interband_ε2": {"0.5 eV": 54, "0.75 eV": 36, "1 eV": 30, "1.25 eV": 32, "1.5 eV": 23, "2 eV": 23, "3 eV": 12, "5 eV": 12}, "colour_CIELAB": {"L*": 78, "a*": 0, "b*": 6, "C*": 6}, "sunlight_absorbed_by_an_opaque_piece_percent": 46, "daylight_through_a_10_nm_film_percent": 23, "width_of_hyperbolic_range_eV": 0.0, "absorption_of_a_small_sphere_in_water_um2_per_um3": {"400 to 700 nm": 16, "700 to 1350 nm": 4.8}, "mean_interband_ε2_from_800_to_2500_nm": 33}, "ground_state": {"method": "r²SCAN", "program": "dft", "energy_above_hull_meV_per_atom": 73, "magnetic_order": "none"}, "notes_on_the_results": {"notes": ["The free electrons' plasma energy is 2.48 eV (2.9 across c and 1.2 along c). The plasmon is given for light polarised across c, where the crystal conducts best. That polarisation's ε₁ first rises through zero at 0.71 eV, but with an ε₂ of 36 that is too damped to count as a plasmon. The lowest zero that is sharp, or has little loss, is the plasmon at 15.92 eV.", "Up to 8 eV, the mean ε₂ of the transitions between bands has a local peak of 13 at 4.3 eV. For light polarised across c, the ε₂ of the transitions between bands is already over 1 at 0.3 eV, the lowest energy that is looked at, so no onset is given. A clear window, in which it stays under 1 just above the plasmon, is looked for only where the plasmon lies under 5 eV.", "At 633 nm, by axis, ε is 5.4 + 27i across c and −2.3 + 15i along c. Depending on the polarisation, it reflects 56% across c and 52% along c, a contrast of 4 points.", "Between 0.5 and 5 eV, a small sphere of it in water absorbs with its most prominent peak at 3.80 eV, where its cross-section for each volume is 34 μm² per μm³ and ε is 1.3 + 8.5i for the polarisation that absorbs most. By 5 eV that cross-section has risen further, to 41. The sphere's plasmon needs ε₁ near −3.5 and a small ε₂.", "From 2.39 eV to 3.41 eV, ε₁ is negative for one polarisation and positive for another, and that is the widest of several such stretches. But to count as hyperbolic it has to be larger in size than ε₂ in both, and no such range is 0.05 eV wide. Within that stretch it comes nearest at 2.64 eV, where ε is −2.2 + 16i across c and 1.6 + 12i along c."]}, "run_times": {"this_property": ["r²SCAN single point with independent-particle optics (16 atoms, 441 k-points, 173 bands, k·p interpolation between the k-points): 49 s on 16 vCPUs (AMD EPYC)."]}}